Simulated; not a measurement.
{"formula": "Nb2AlSb3", "space_group": "P-4m2", "property": "electric field gradients and quadrupole couplings", "method": {"name": "r²SCAN", "program": "dft", "known_error": "In our tests on 74 crystals, 83 quadrupole couplings of various elements lay typically 10% from the measured ones, and within 25% four times in five, though small ones can be far off."}, "notes": ["The gradients are for atoms at rest. Vzz is the tensor's principal value of largest size. A coupling is the size of eQVzz/h, for the isotope's tabulated quadrupole moment Q (Stone, IAEA, INDC(NDS)-0833, 2021). A site's number counts its element's sites in the structure's order.", "Spin–orbit coupling is left out, which can move the gradients at and beside Sb. In our tests it moved some heavy elements' by next to nothing, and Bi's in Bi₂Se₃ by over half."], "caution": "Some of these results are doubtful; see the notes after them.", "values": {"sites": {"Nb": {"Vzz_1e21_V_per_m2": -7.14, "asymmetry": 0.97, "isotope": "93Nb", "quadrupole_coupling_size_MHz": 55.3, "highest_NQR_line_MHz": 8.46}, "Al": {"Vzz_1e21_V_per_m2": -3.25, "asymmetry": 0.0, "isotope": "27Al", "quadrupole_coupling_size_MHz": 11.5, "highest_NQR_line_MHz": 3.45}, "Sb1": {"Vzz_1e21_V_per_m2": -11.6, "asymmetry": 0.0, "Vzz_axis": "along c", "isotope": "121Sb", "quadrupole_coupling_size_MHz": 152, "highest_NQR_line_MHz": 45.7}, "Sb2": {"Vzz_1e21_V_per_m2": 0.25, "asymmetry": 0.57, "Vzz_axis": "at right angles to c", "isotope": "121Sb", "quadrupole_coupling_size_MHz": 3.28, "highest_NQR_line_MHz": 0.933}}}, "structure": {"cell": {"a": 3.834, "c": 8.364}, "sites": [["Nb", "2g", 0, 0.5, 0.2552], ["Al", "1a", 0, 0, 0], ["Sb", "1b", 0.5, 0.5, 0], ["Sb", "2g", 0, 0.5, 0.613]], "relaxed_in": "r²SCAN", "starting_structure": "a calculated one from the Alexandria database"}, "ground_state": {"method": "r²SCAN", "program": "dft", "energy_above_hull_meV_per_atom": 24, "magnetic_order": "none"}, "notes_on_the_results": {"notes": ["By Löwdin's projections, Sb1's p orbital along the axis of Vzz holds 1.24 electrons, and the two across it 1.07 each on average; Sb2's p orbital along the axis of Vzz holds 1.11 electrons, and the two across it 1.12 each on average. These counts move charge from anions to cations, so they compare only between sites with like neighbours, and to about 0.03 electron. In our tests an imbalance of under 0.2 electron followed the gradient poorly.", "At Nb and Al, a coarser mesh of k-points may change the gradient by up to a quarter, or by 0.04 × 10²¹ V/m² where it is small.", "Where the asymmetry is near 1, Vzz's sign and axis say little."]}, "run_times": {"this_property": ["r²SCAN single point with electric field gradients (6 atoms, 3,150 k-points): 13 s on 16 vCPUs (AMD EPYC).", "r²SCAN single point with electric field gradients (6 atoms, 1,440 k-points): 28 s on 4 vCPUs (AMD EPYC).", "r²SCAN single point (6 atoms, 648 k-points): 17 s on 4 vCPUs (AMD EPYC).", "Together these used 6.5 vCPU-minutes."]}}